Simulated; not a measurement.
{"title": "Selective deposition: the packing of a layer of thiophene on bare Ru(0001)", "series": [{"series": "Selective deposition: a layer of thiophene on each surface", "what_changes": "the surface"}, {"series": "Selective deposition: a layer of each inhibitor on bare Ru(0001)", "what_changes": "the inhibitor"}], "layer": "a layer of C₄H₄S from thiophene, held by S–Ru and C–Ru bonds", "equation": "thiophene → C₄H₄S*", "notation": "A star marks what is bound to the surface.", "method": {"slab": "The slab was cut from the bulk crystal, with 4 atomic layers. The lowest 2 are held at the bulk's places. Its pattern was then repeated in a wider cell. For this record DFT relaxed all but the 50 held atoms of the slab's 100 (Ru₁₀₀), in a periodic cell of 13.49 by 13.49 Å at 120° (1.57 nm²) that is 25 Å high.", "dft": "Plane-wave PAW DFT, with a cutoff of 510 eV (around which the plane waves fade out), a 2×2 mesh of k-points shifted from Γ by 0.5 and 0.5 of a step, Gaussian smearing of 0.2 eV and a dipole correction. Each gas is one molecule in a box, at the same cutoff. Structures were converged on r²SCAN+rVV10's own forces, nearly always to 0.04 eV/Å, and to 0.1 unless a doubt says otherwise, by our optimiser, in which a learned potential only chooses the next point. Each energy is then a single point with a search for lower electronic states, magnetic ones included. The values in optB88-vdW, rev-vdW-DF2 and RPBE are such single points on r²SCAN+rVV10's structures, and not those methods' own minima or saddles. RPBE has no dispersion term, so can put a state that dispersion binds, as it does a large adsorbed molecule, far too high.", "form": "Its form is the product of a first reaction on the clean face: scission of its C–S bond. Our rule on r²SCAN+rVV10's rates picked it as the likeliest to last, of the forms that were calculated.", "search": "Molecules were added one at a time, from 501 starts in all, which the potential PET-MAD (PET-MAD-S 1.6, learned from r²SCAN without spin), with D3(BJ) added, relaxed and ranked. The molecules could change their sites, and evenly spaced starts were tried too. The best were also annealed from 450 K with a second learned potential. At each listed coverage DFT took a few steps from the best few of each search, and relaxed the lowest. A lower packing may exist."}, "known_errors": ["This method's transition states missed our check against measurements: r²SCAN+rVV10 put 18 of 19, mostly of small molecules on silicon and metals, lower against the gas than experiments do, and was off by 0.38 eV on average (76% of their mean size, or 3.7 decades in a rate at 250 °C), and rev-vdW-DF2 by 0.30 eV (59%). A second check judged r²SCAN+rVV10's mean errors by pass marks that we fixed beforehand. Its measurements are mostly of small molecules, and its desorptions mostly of weakly bound ones, near 200 K. The 55 free-energy barriers to desorption from metals were 22% off, mostly too high, which passes, but is no better than guessing one value for all (rev-vdW-DF2 was 30% off, mostly too low, and misses). Without Au and Ag r²SCAN+rVV10's error is 32%, which would miss. The 31 on bare oxides and graphite were 18% off, which passes (rev-vdW-DF2 was 29% off, and misses). The 20 prefactors of desorption were 1.5 decades off, mostly too high, which only just passes, but is no better than guessing one value for all. The 16 free-energy barriers to a first reaction on metals were 26% off, mostly too low, which misses (rev-vdW-DF2 was 26% off, mostly too low, and misses). The 14 free-energy barriers to a layer's decomposition on metals were 51% off, mostly too high, which misses, and is no better than guessing one value for all (rev-vdW-DF2 was 50% off, and misses). The worst was four times too high, in a perfect layer that left its fragments no free site, and 3 more layers gave no value. The 10 chances that a precursor reacts at a collision were 4.2 decades off, too high in 8, which misses, and is no better than guessing one value for all (rev-vdW-DF2 was 4.0 decades off, too high in 8, and misses). About half of those references are our estimates from the dose that saturates a face, whereas the calculation is for its best site. The 12 chances that H₂ or CH₄ reacts at a collision with a metal were 1.6 decades off, too high in 12, which passes (rev-vdW-DF2 was 1.0 decades off, too high in 10, and passes). The 43 full layers' densities were 27% off, which misses. On metals the outcome was right for 42 of 43 molecules that react on heating, and 18 of 27 that leave whole, which misses. Another 5 of its slowest cases hadn't ended. No rate was checked for a precursor of Mo, Ru or Hf, on a native oxide, or for any precursor on a layer.", "Of 30 random early layers that were searched again, twice as hard and from another seed, 28 (nine on conductors) were compared in r²SCAN+rVV10, as the other two had since been given another form. The full layer's count changed in 10 (36%), by one molecule in seven and by two in three, so its density is rough. At the same coverage the mean energy of adding moved by 0.05 eV on average (4% of its mean size), either way. The first molecule's moved by over 0.1 eV in five, and by 0.69 eV (32%) at most.", "Every molecule takes one form, that of the first on the clean face, and counts only if it lies about as close to the face as that. Later reactions, such as further bonds to the face or cross-links, are left out, as are the barriers to adding each molecule. The cell holds a whole number of molecules, so the density comes in steps of 0.63 per nm². A real layer has disorder and gaps that so small a cell can't show.", "Energies are electronic ones, extrapolated to no smearing, with no zero-point, thermal or entropy terms and no spin–orbit coupling. They hold for this slab and coverage, and the slab's size wasn't varied for this case.", "These are calculated steps on ideal slabs, and no forecast of whether or where a film grows, even where the methods agree. A rule that we built on such steps called 22 of 50 published cases of selective deposition rightly (44%), where always saying “no selectivity” gets 25."], "coverages": {"about": "An energy of adding is the equation's, for each molecule that was added since the row before, and is negative where that is favourable. Heights are those of each molecule's top atom above the clean face's four highest heavy atoms. The hidden share and the widest opening (a circle's diameter) are of the molecules' van der Waals spheres, seen from straight above. The spacing is the mean distance to the nearest molecule's foot. Charges are Bader's, for each molecule's largest fragment. All but the energies are r²SCAN+rVV10's.", "in_order": [{"molecules": 0, "per_nm2": 0.0, "dipole_e_Å": 0.04, "work_function_eV": 5.14}, {"molecules": 1, "per_nm2": 0.6, "energy_of_adding_eV": {"r²SCAN+rVV10": -4.26, "rev-vdW-DF2": -3.84, "optB88-vdW": -3.59, "RPBE": -2.17}, "bonds_to_the_face": {"C–Ru": {"for_each_molecule": 6.0, "mean_Å": 2.17}, "S–Ru": {"for_each_molecule": 2.0, "mean_Å": 2.33}}, "heights_Å": [2.8], "spacing_Å": 13.5, "hidden_share": 0.21, "widest_opening_Å": 8.8, "charge_e": -0.81, "dipole_e_Å": 0.44, "work_function_eV": 4.67}, {"molecules": 2, "per_nm2": 1.3, "bonds_to_the_face": {"C–Ru": {"for_each_molecule": 6.0, "mean_Å": 2.17}, "S–Ru": {"for_each_molecule": 2.0, "mean_Å": 2.33}}, "heights_Å": [2.8, 2.8], "spacing_Å": 7.1, "hidden_share": 0.42, "widest_opening_Å": 7.7, "charge_e": -0.86, "dipole_e_Å": 0.76, "work_function_eV": 4.29}, {"molecules": 3, "per_nm2": 1.9, "bonds_to_the_face": {"C–Ru": {"for_each_molecule": 6.0, "mean_Å": 2.17}, "S–Ru": {"for_each_molecule": 2.0, "mean_Å": 2.34}}, "heights_Å": [2.8, 2.8, 2.8], "spacing_Å": 7.1, "hidden_share": 0.63, "widest_opening_Å": 3.8, "charge_e": -0.89, "dipole_e_Å": 1.02, "work_function_eV": 3.98}, {"molecules": 4, "per_nm2": 2.5, "is": "the full layer", "bonds_to_the_face": {"C–Ru": {"for_each_molecule": 5.2, "mean_Å": 2.15}, "S–Ru": {"for_each_molecule": 2.2, "mean_Å": 2.39}}, "heights_Å": [2.8, 2.9, 3.0, 3.0], "spacing_Å": 5.1, "hidden_share": 0.8, "widest_opening_Å": 3.0, "charge_e": -0.89, "dipole_e_Å": 1.19, "work_function_eV": 3.76}]}, "full_layer": {"criterion": "By our own criterion the layer is full once further molecules would each gain over 2.2 eV less than the first, on average. That includes 0.2 eV, as its first molecule lies deeper than in the separate calculation on the clean face. The rest is, roughly and within bounds of our own, how much more weakly a molecule could bind and still be taken up and stay at 200 °C.", "molecules": 4, "per_nm2": 2.5, "count_by_each_method_among_the_listed_coverages": {"r²SCAN+rVV10": 4, "rev-vdW-DF2": 4, "optB88-vdW": 4, "RPBE": 4}}, "values": [{"quantity": "the energy of adding the first molecule", "eV": {"r²SCAN+rVV10": -4.26, "rev-vdW-DF2": -3.84, "optB88-vdW": -3.59, "RPBE": -2.17}, "agreement": "The slab's 3 methods with dispersion agree on the sign, and span 0.67 eV, or 16% of r²SCAN+rVV10's value. RPBE, without dispersion, has the same sign as r²SCAN+rVV10."}, {"quantity": "the mean energy of adding a molecule, up to the full layer", "eV": {"r²SCAN+rVV10": -3.75, "rev-vdW-DF2": -3.34, "optB88-vdW": -3.1, "RPBE": -1.52}, "agreement": "The slab's 3 methods with dispersion agree on the sign, and span 0.65 eV, or 17% of r²SCAN+rVV10's value. RPBE, without dispersion, has the same sign as r²SCAN+rVV10."}], "notes": ["On a 3×3 mesh of k-points, r²SCAN+rVV10 moves the first molecule's energy by +0.08 eV (2%).", "On a 3×3 mesh of k-points, r²SCAN+rVV10 moves the full layer's mean energy by +0.05 eV (1%)."], "structure": {"about": "The full layer as r²SCAN+rVV10 relaxed it, in Å, without the hydrogens on carbon. The vacuum lies along +z.", "cell_in_the_plane": [[13.49, 0.0], [-6.74, 11.68]], "molecules": ["C 3.91 1.08 14.48; C 5.13 1.84 14.52; C 5.29 3.26 14.45; S 3.87 4.30 14.30; C 2.76 1.54 13.76", "C 4.99 12.09 14.48; C 3.62 12.56 14.60; C 2.45 11.77 14.51; S 2.50 10.00 14.30; C 5.32 10.90 13.76", "C 9.04 5.87 14.56; C 10.16 6.69 14.78; C 10.31 8.07 14.52; S 8.86 9.10 14.30; C 7.97 6.26 13.71", "C -0.29 3.54 14.55; C 0.87 4.32 14.74; C 1.08 5.70 14.50; S -0.34 6.74 14.29; C -1.39 3.96 13.74"], "atoms_of_the_face_that_they_are_bonded_to": "Ru 12.14 0.80 12.35; Ru 9.40 0.83 12.48; Ru 4.11 0.71 12.35; Ru 1.36 0.79 12.31; Ru 10.76 3.14 12.30; Ru 5.48 3.08 12.33; Ru 2.75 3.16 12.52; Ru 0.00 3.08 12.39; Ru 9.42 5.44 12.38; Ru 6.72 5.44 12.28; Ru 4.08 5.48 12.32; Ru 1.39 5.45 12.34; Ru -1.32 5.53 12.48; Ru 8.04 7.87 12.47; Ru 0.01 7.81 12.29; Ru -2.69 7.81 12.37; Ru 6.73 10.15 12.29; Ru 4.00 10.04 12.48; Ru 1.34 10.10 12.30; Ru -4.05 10.10 12.29"}, "notes_on_the_results": {"doubts": ["With one more molecule, other bonds changed as DFT relaxed it, so a denser layer of further products may form."]}, "run_times": ["search for a layer's packing with the learned potential PET-MAD and D3(BJ), 6 runs (109 to 154 atoms): 274 to 463 s each on 32 vCPUs (AMD EPYC, Intel Xeon).", "r²SCAN+rVV10 relaxation, with the learned potential PET-MAD choosing the steps, 6 runs (100 to 145 atoms): 84 to 646 s each on 16 vCPUs (AMD EPYC, Intel Xeon).", "r²SCAN+rVV10 single point, with a search for lower electronic states, 10 runs (100 to 145 atoms): 1,199 to 2,148 s each on 16 vCPUs (AMD EPYC, Intel Xeon).", "anneals by molecular dynamics, and relaxations with a learned potential, and not DFT, 5 runs (109 to 145 atoms): 123 to 163 s each on one shared H100.", "r²SCAN+rVV10 start of a relaxation, with the learned potential PET-MAD choosing the steps, 23 runs (109 to 145 atoms): 128 to 1,552 s each on 16 vCPUs (AMD EPYC, Intel Xeon).", "r²SCAN+rVV10 relaxation of a molecule in the DFT code, with the learned potential PET-MAD choosing the steps (9 atoms): 26 s on 8 vCPUs (AMD EPYC).", "r²SCAN+rVV10 single point of a molecule in the DFT code, with a search for lower electronic states (9 atoms): 45 s on 8 vCPUs (AMD EPYC).", "search for a layer's weakest molecule with the learned potential PET-MAD and D3(BJ) (136 atoms): 28 s on 16 vCPUs (Intel Xeon).", "rev-vdW-DF2 single point, with a search for lower electronic states, 6 runs (100 to 136 atoms): 384 to 1,028 s each on 16 vCPUs (AMD EPYC, Intel Xeon).", "optB88-vdW single point, with a search for lower electronic states, 6 runs (100 to 136 atoms): 577 to 1,854 s each on 16 vCPUs (AMD EPYC, Intel Xeon).", "RPBE single point, with a search for lower electronic states, 6 runs (100 to 136 atoms): 387 to 743 s each on 16 vCPUs (AMD EPYC, Intel Xeon).", "rev-vdW-DF2 single point of a molecule in the DFT code, with a search for lower electronic states (9 atoms): 33 s on 8 vCPUs (AMD EPYC).", "optB88-vdW single point of a molecule in the DFT code, with a search for lower electronic states (9 atoms): 29 s on 8 vCPUs (AMD EPYC).", "RPBE single point of a molecule in the DFT code, with a search for lower electronic states (9 atoms): 15 s on 8 vCPUs (AMD EPYC).", "r²SCAN+rVV10 single point, with a search for lower electronic states, 3 runs (100 to 136 atoms): 806 to 885 s each on 32 vCPUs (AMD EPYC)."]}